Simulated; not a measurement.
{"series": "Monolayers with Ru on the site of a cation beside a vacancy on the site of an anion", "what_changes": "the host", "about": "These values are gathered from the members' own records, and the series may have further members that aren't given here. A pair of members is compared in the methods that have both. The methods disagree on it if two put it in opposite orders, each by more than any stated margin, and it's otherwise too close to tell if one is within that margin. Signs are counted likewise. A percentage is null where the mean size is within the margin. Agreement between methods doesn't show that they're right.", "quantities": [{"quantity": "the neutral defect's formation energy, with every element from its own phase, in eV", "methods_and_checks": ["Plane-wave DFT, of single defects or pairs in free-standing monolayers, in cells of 72 to 252 sites at Γ, with no spin–orbit coupling. Each charge's lowest shape and spin was searched for, and charged cells are corrected to a lone defect. HSE06, r²SCAN+rVV10 and rev-vdW-DF2 are relaxed on their own lattices. The screened hybrid, whose exact exchange follows the sheet's screening, is a single point on HSE06's structure. X_Y is X on a site of Y, v a vacancy, ad an adatom and i an interstitial. The levels missed their lab check, by about 15% of the gap against 12 that were measured on substrates, and ordered those no better than chance. HSE06's type of doping was right in 24 of 26 cases. No formation energy was checked against a measurement."], "members": [{"member": "Ru_Mo–v_S in MoS₂", "note": "Its reservoir is a metal that HSE06 suits poorly.", "HSE06": 4.04, "r²SCAN+rVV10": 4.35, "rev-vdW-DF2": 4.23}, {"member": "Ru_W–v_S in WS₂", "note": "Its reservoir is a metal that HSE06 suits poorly.", "HSE06": 4.12, "r²SCAN+rVV10": 4.33, "rev-vdW-DF2": 4.21}, {"member": "Ru_W–v_Se in WSe₂", "note": "Its reservoir is a metal that HSE06 suits poorly.", "HSE06": 3.47, "r²SCAN+rVV10": 3.64, "rev-vdW-DF2": 3.46}, {"member": "Ru_Mo–v_Se in MoSe₂", "note": "Its reservoir is a metal that HSE06 suits poorly.", "HSE06": 3.59, "r²SCAN+rVV10": 3.89, "rev-vdW-DF2": 3.72}, {"member": "Ru_Mo–v_Te in MoTe₂", "note": "Its reservoir is a metal that HSE06 suits poorly.", "HSE06": 2.6, "r²SCAN+rVV10": 2.91, "rev-vdW-DF2": 2.83}, {"member": "Ru_Hf–v_S in HfS₂", "note": "Its reservoir is a metal that HSE06 suits poorly.", "HSE06": 6.45, "r²SCAN+rVV10": 7.05, "rev-vdW-DF2": 6.4}, {"member": "Ru_Pt–v_Se in PtSe₂", "note": "Its reservoir is a metal that HSE06 suits poorly. The defect overlaps its images, so this value depends on the cell's size. In r²SCAN+rVV10 it moves by +0.15 eV from Γ to the zone's boundary. At the charge 0, r²SCAN+rVV10 has another shape or spin than HSE06, and rev-vdW-DF2 starts from that.", "HSE06": 2.87, "r²SCAN+rVV10": 3.08, "rev-vdW-DF2": 2.92}], "agreement": {"margin": 0.1, "all methods": {"on_each_member's_sign": {"agree": 7, "disagree": 0}, "on_each_pair's_order": {"agree": 19, "disagree": 0, "too_close_to_tell": 2}}, "r²SCAN+rVV10 against HSE06": {"on_each_member's_sign": {"agree": 7, "disagree": 0}, "on_each_pair's_order": {"agree": 20, "disagree": 0, "too_close_to_tell": 1}, "mean_difference": 0.301, "mean_absolute_difference_as_percent_of_the_mean_size": 7.8, "mean_absolute_difference_in_changes_between_members_as_percent_of_their_mean_size": 10.9}, "rev-vdW-DF2 against HSE06": {"on_each_member's_sign": {"agree": 7, "disagree": 0}, "on_each_pair's_order": {"agree": 19, "disagree": 0, "too_close_to_tell": 2}, "mean_difference": 0.09, "mean_absolute_difference_as_percent_of_the_mean_size": 2.8, "mean_absolute_difference_in_changes_between_members_as_percent_of_their_mean_size": 9.0}}}, {"quantity": "the (+1/0) level, in eV above the middle of each method's own gap", "methods_and_checks": ["Plane-wave DFT, of single defects or pairs in free-standing monolayers, in cells of 72 to 252 sites at Γ, with no spin–orbit coupling. Each charge's lowest shape and spin was searched for, and charged cells are corrected to a lone defect. HSE06, r²SCAN+rVV10 and rev-vdW-DF2 are relaxed on their own lattices. The screened hybrid, whose exact exchange follows the sheet's screening, is a single point on HSE06's structure. X_Y is X on a site of Y, v a vacancy, ad an adatom and i an interstitial. The levels missed their lab check, by about 15% of the gap against 12 that were measured on substrates, and ordered those no better than chance. HSE06's type of doping was right in 24 of 26 cases. No formation energy was checked against a measurement."], "members": [{"member": "Ru_Mo–v_S in MoS₂", "note": "HSE06's gap is 2.22 eV.", "HSE06": -0.72, "screened hybrid": -0.63, "r²SCAN+rVV10": -0.62, "rev-vdW-DF2": -0.64}, {"member": "Ru_W–v_S in WS₂", "note": "HSE06's gap is 2.36 eV.", "HSE06": -0.86, "screened hybrid": -0.81, "r²SCAN+rVV10": -0.78, "rev-vdW-DF2": -0.83}, {"member": "Ru_W–v_Se in WSe₂", "note": "HSE06's gap is 2.08 eV.", "HSE06": -0.87, "screened hybrid": -0.8, "r²SCAN+rVV10": -0.78, "rev-vdW-DF2": -0.8}, {"member": "Ru_Mo–v_Se in MoSe₂", "note": "HSE06's gap is 1.98 eV.", "HSE06": -0.76, "screened hybrid": -0.66, "r²SCAN+rVV10": -0.61, "rev-vdW-DF2": -0.63}, {"member": "Ru_Mo–v_Te in MoTe₂", "note": "HSE06's gap is 1.57 eV.", "HSE06": -0.69, "screened hybrid": -0.57, "r²SCAN+rVV10": -0.55, "rev-vdW-DF2": -0.49}, {"member": "Ru_Hf–v_S in HfS₂", "note": "HSE06's gap is 2.18 eV.", "HSE06": -0.21, "screened hybrid": -0.22, "r²SCAN+rVV10": -0.3, "rev-vdW-DF2": -0.43}, {"member": "Ru_Pt–v_Se in PtSe₂", "note": "HSE06's gap is 1.98 eV. At the charge 0, r²SCAN+rVV10 has another shape or spin than HSE06, and rev-vdW-DF2 starts from that.", "HSE06": -0.71, "screened hybrid": -0.56, "r²SCAN+rVV10": -0.56, "rev-vdW-DF2": -0.61}], "agreement": {"margin": 0.1, "all methods": {"on_each_member's_sign": {"agree": 7, "disagree": 0}, "on_each_pair's_order": {"agree": 12, "disagree": 0, "too_close_to_tell": 9}}, "screened hybrid against HSE06": {"on_each_member's_sign": {"agree": 7, "disagree": 0}, "on_each_pair's_order": {"agree": 13, "disagree": 0, "too_close_to_tell": 8}, "mean_difference": 0.0814, "mean_absolute_difference_as_percent_of_the_mean_size": 12.2, "mean_absolute_difference_in_changes_between_members_as_percent_of_their_mean_size": 27.4}, "r²SCAN+rVV10 against HSE06": {"on_each_member's_sign": {"agree": 7, "disagree": 0}, "on_each_pair's_order": {"agree": 13, "disagree": 0, "too_close_to_tell": 8}, "mean_difference": 0.0886, "mean_absolute_difference_as_percent_of_the_mean_size": 16.6, "mean_absolute_difference_in_changes_between_members_as_percent_of_their_mean_size": 38.4}, "rev-vdW-DF2 against HSE06": {"on_each_member's_sign": {"agree": 7, "disagree": 0}, "on_each_pair's_order": {"agree": 12, "disagree": 0, "too_close_to_tell": 9}, "mean_difference": 0.0557, "mean_absolute_difference_as_percent_of_the_mean_size": 17.2, "mean_absolute_difference_in_changes_between_members_as_percent_of_their_mean_size": 62.9}}}, {"quantity": "the (0/-1) level, in eV above the middle of each method's own gap", "methods_and_checks": ["Plane-wave DFT, of single defects or pairs in free-standing monolayers, in cells of 72 to 252 sites at Γ, with no spin–orbit coupling. Each charge's lowest shape and spin was searched for, and charged cells are corrected to a lone defect. HSE06, r²SCAN+rVV10 and rev-vdW-DF2 are relaxed on their own lattices. The screened hybrid, whose exact exchange follows the sheet's screening, is a single point on HSE06's structure. X_Y is X on a site of Y, v a vacancy, ad an adatom and i an interstitial. The levels missed their lab check, by about 15% of the gap against 12 that were measured on substrates, and ordered those no better than chance. HSE06's type of doping was right in 24 of 26 cases. No formation energy was checked against a measurement."], "members": [{"member": "Ru_Mo–v_S in MoS₂", "note": "HSE06's gap is 2.22 eV.", "HSE06": 0.75, "screened hybrid": 0.78, "r²SCAN+rVV10": 0.74, "rev-vdW-DF2": 0.75}, {"member": "Ru_W–v_S in WS₂", "note": "HSE06's gap is 2.36 eV.", "HSE06": 0.76, "screened hybrid": 0.78, "r²SCAN+rVV10": 0.78, "rev-vdW-DF2": 0.78}, {"member": "Ru_W–v_Se in WSe₂", "note": "HSE06's gap is 2.08 eV.", "HSE06": 0.63, "screened hybrid": 0.66, "r²SCAN+rVV10": 0.67, "rev-vdW-DF2": 0.69}, {"member": "Ru_Mo–v_Se in MoSe₂", "note": "HSE06's gap is 1.98 eV.", "HSE06": 0.6, "screened hybrid": 0.65, "r²SCAN+rVV10": 0.63, "rev-vdW-DF2": 0.64}, {"member": "Ru_Mo–v_Te in MoTe₂", "note": "HSE06's gap is 1.57 eV.", "HSE06": 0.23, "screened hybrid": 0.42, "r²SCAN+rVV10": 0.3, "rev-vdW-DF2": 0.46}, {"member": "Ru_Hf–v_S in HfS₂", "note": "HSE06's gap is 2.18 eV.", "HSE06": 0.97, "screened hybrid": 0.88, "r²SCAN+rVV10": 0.81, "rev-vdW-DF2": 0.71}, {"member": "Ru_Pt–v_Se in PtSe₂", "note": "HSE06's gap is 1.98 eV. At the charge 0, r²SCAN+rVV10 has another shape or spin than HSE06, and rev-vdW-DF2 starts from that.", "HSE06": 0.2, "screened hybrid": 0.24, "r²SCAN+rVV10": 0.2, "rev-vdW-DF2": 0.28}], "agreement": {"margin": 0.1, "all methods": {"on_each_member's_sign": {"agree": 7, "disagree": 0}, "on_each_pair's_order": {"agree": 12, "disagree": 0, "too_close_to_tell": 9}}, "screened hybrid against HSE06": {"on_each_member's_sign": {"agree": 7, "disagree": 0}, "on_each_pair's_order": {"agree": 16, "disagree": 0, "too_close_to_tell": 5}, "mean_difference": 0.0386, "mean_absolute_difference_as_percent_of_the_mean_size": 10.9, "mean_absolute_difference_in_changes_between_members_as_percent_of_their_mean_size": 25.9}, "r²SCAN+rVV10 against HSE06": {"on_each_member's_sign": {"agree": 7, "disagree": 0}, "on_each_pair's_order": {"agree": 15, "disagree": 0, "too_close_to_tell": 6}, "mean_difference": -0.00143, "mean_absolute_difference_as_percent_of_the_mean_size": 8.0, "mean_absolute_difference_in_changes_between_members_as_percent_of_their_mean_size": 23.3}, "rev-vdW-DF2 against HSE06": {"on_each_member's_sign": {"agree": 7, "disagree": 0}, "on_each_pair's_order": {"agree": 12, "disagree": 0, "too_close_to_tell": 9}, "mean_difference": 0.0243, "mean_absolute_difference_as_percent_of_the_mean_size": 16.7, "mean_absolute_difference_in_changes_between_members_as_percent_of_their_mean_size": 47.4}}}]}